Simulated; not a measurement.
{"formula": "Y5RhS4", "space_group": "I4/mmm", "property": "band gap", "method": {"name": "HSE06, without phonons or spin–orbit coupling", "program": "dft", "known_error": "In our tests HSE06 closed several narrow gaps, of up to 0.3 eV, and an optical one of 0.75 eV. A zero can also be false where the real crystal has a lower symmetry."}, "notes": ["The calculation keeps the crystal's symmetry, so it could miss a gap that needs orbitals or charges to order, or atoms to pair."], "values": {"band_gap_eV": 0.0}, "structure": {"cell": {"a": 3.926, "c": 28.065}, "sites": [["Y", "2a", 0, 0, 0], ["Y", "4e", 0, 0, 0.2031], ["Y", "4e", 0, 0, 0.4017], ["Rh", "2b", 0, 0, 0.5], ["S", "4e", 0, 0, 0.104], ["S", "4e", 0, 0, 0.302]], "relaxed_in": "r²SCAN", "starting_structure": "a calculated one from the Alexandria database"}, "ground_state": {"method": "r²SCAN", "program": "dft", "energy_above_hull_meV_per_atom": 38, "band_gap_eV": 0.0, "magnetic_order": "none"}, "run_times": {"this_property": ["HSE06 single point with band energies (10 atoms, 81 k-points, bands at 8 k-points): 23 s on 16 vCPUs (AMD EPYC).", "HSE06 single point (10 atoms, 81 k-points): 14 s on 16 vCPUs (AMD EPYC).", "Together these used 9.9 vCPU-minutes."]}}